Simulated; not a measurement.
{"formula": "SrLaI5", "space_group": "P2_1/m", "property": "relaxed structure and formation energy", "method": {"name": "r²SCAN+rVV10", "program": "our DFT code", "known_error": "On layered crystals in our tests, it missed measured formation enthalpies by 0.08 eV per atom and volumes by 1.9% on average. Its competing phases and elements may have used any of our builds. Put on one zero, their energies agreed within 0.13 meV per atom in nine of ten, but about one magnetic run in fifty ended in another state."}, "notes": ["The values with spin–orbit coupling rest on a further run, with no atom moved. All the others leave it out. In our tests on six compounds, our DFT code and VASP differed by 0.01 eV per atom on average in the coupling's effect on the formation energy.", "The hull is built from a list of measured and predicted phases of these elements, in the same method. Most of those were relaxed by a learned potential and then loosely by DFT, which in a few left the potential's cell as it was.", "A label such as I1 counts that element's sites, in the structure's order.", "The gap of a halide in r²SCAN+rVV10 is typically 25 to 35% too narrow, by our tests.", "With spin–orbit coupling a gap in r²SCAN+rVV10 is usually too narrow, so it needn't be nearer the real one than the gap without."], "values": {"formation_energy_eV_per_atom": -1.797, "energy_above_hull_meV_per_atom": 49, "cohesive_energy_eV_per_atom": 3.72, "band_gap_eV": 2.53, "gap_is_direct": true, "least_direct_gap_eV": 2.53, "density_g_per_cm3": 4.81, "volume_Å3_per_atom": 42.48, "magnetic_order": "none", "formation_energy_with_spin_orbit_eV_per_atom": -1.78, "band_gap_with_spin_orbit_eV": 2.27, "least_direct_gap_with_spin_orbit_eV": 2.27, "dimensions_of_bonding": 2, "is_polar": false, "nearest_neighbours_Å": {"La–I": 3.18, "Sr–I": 3.27}, "neighbours": {"Sr": "8 I (7 at 3.27 to 3.50 and 1 at 4.22 Å)", "La": "7 I at 3.18 to 3.42 Å", "I1": "3 Sr (2 at 3.27 and 1 at 3.32 Å)", "I2": "3 La (2 at 3.27 and 1 at 3.42 Å)", "I3": "2 La at 3.18 Å (93° apart) and 1 Sr at 4.22 Å", "I4 and I5": "1 La at 3.20 to 3.21 Å and 2 Sr at 3.43 to 3.50 Å"}, "lowest_mixture_of_other_formulas": [{"formula": "LaI3", "space_group": "Cmcm", "share_of_atoms": 0.571, "formation_energy_eV_per_atom": -1.773, "structure_is_from": "the Materials Project"}, {"formula": "SrI2", "space_group": "Pnma", "share_of_atoms": 0.429, "formation_energy_eV_per_atom": -1.944, "structure_is_from": "the Materials Project"}], "energy_above_that_mixture_meV_per_atom": 49}, "structure": {"cell": {"a": 8.736, "b": 4.608, "c": 14.776, "beta": 89.72}, "sites": [["Sr", "2e", 0.0718, 0.25, 0.1448], ["La", "2e", 0.5792, 0.25, 0.6541], ["I", "2e", 0.1642, 0.25, 0.9266], ["I", "2e", 0.3079, 0.25, 0.4881], ["I", "2e", 0.6508, 0.25, 0.2864], ["I", "2e", 0.6381, 0.25, 0.8679], ["I", "2e", 0.9443, 0.25, 0.6768]], "relaxed_in": "r²SCAN+rVV10", "before_relaxation": {"source": "a calculated one from the Materials Project", "space_group": "P2_1/m", "cell": {"a": 9.345, "b": 4.686, "c": 15.079, "beta": 92.38}, "sites": [["Sr", "2e", 0.0817, 0.25, 0.1415], ["La", "2e", 0.5814, 0.25, 0.6534], ["I", "2e", 0.1487, 0.25, 0.9249], ["I", "2e", 0.3201, 0.25, 0.4855], ["I", "2e", 0.6278, 0.25, 0.2891], ["I", "2e", 0.6483, 0.25, 0.8654], ["I", "2e", 0.9251, 0.25, 0.6797]]}}, "notes_on_the_results": {"notes": ["DFT reaches this structure both by itself and after a learned potential has taken the relaxation's first steps. No distortion of lower symmetry was looked for, except any that an order of spins or orbitals brings, so the crystal may be unstable against one.", "Through its 8 I, Sr shares faces with 2 Sr, edges with 2 Sr and 2 La, and corners with 2 La. Through its 7 I, La shares edges with 2 Sr and 4 La, and corners with 2 Sr.", "The strongest bonds, judged by their lengths, form layers, and the shortest contact between those is I–I at 4.22 Å.", "The formation energy is relative to fcc Sr (ferromagnetic in r²SCAN+rVV10, unlike the real metal; the moments lower that metal by about 8 meV per Sr atom), double hcp La and solid I₂.", "Another structure of this formula, one built by analogy in space group Cmcm, lies 3 meV per atom above the crystal, which counts as a tie, and its volume is about 2% larger.", "No moments survive from a start with parallel spins.", "The band gap is direct, at Γ. The conduction bands are as low at the zone-boundary point k = (0, 0, 0.5), to within 0.01 eV. Here k is in the reciprocal axes of the conventional cell."]}, "run_times": {"relaxation_and_ground_state": ["The learned potential PET-MAD, first guess at the structure, which DFT may not use (14 atoms): 11 s on 4 vCPUs (AMD EPYC).", "Our DFT code, r²SCAN+rVV10 single point, 3 runs (14 atoms): from 6 s (12 k-points) to 27 s (16 k-points, spin-polarised) on 4 vCPUs, summing to 52 s.", "Our DFT code, r²SCAN+rVV10 relaxation, 3 runs (14 atoms): from 22 s (12 k-points, 2 steps) to 51 s (16 k-points, 8 steps) on 4 vCPUs (Intel Xeon 6975P-C), summing to 1.8 min.", "Our DFT code, r²SCAN+rVV10 relaxation (14 atoms, 72 k-points, 2 steps): 3 s on one H100 GPU.", "Our DFT code, r²SCAN+rVV10 single point with band energies (14 atoms, 16 k-points, bands at 54 k-points): 48 s on 4 vCPUs (Intel Xeon).", "Our DFT code, r²SCAN+rVV10 single point with band energies (14 atoms, 16 k-points, bands at 26 k-points): 13 s on 16 vCPUs (Intel Xeon).", "Our DFT code, r²SCAN+rVV10+SOC single point with band energies, 2 runs (14 atoms, 12 k-points): 11 s (bands at 10 k-points) and 21 s (with a search for the band edges over many further k-points) on 16 vCPUs.", "Together these used 26 vCPU-minutes and 3 s of an H100."]}}